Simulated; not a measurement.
{"formula": "NaTlTeCl6", "space_group": "P-31c", "property": "refractive index and optical absorption", "method": {"name": "r²SCAN with spin–orbit coupling, by independent particles, with the shift that would give HSE06's gap without the coupling, and without excitons, local fields or phonons", "program": "dft", "known_error": "In our tests it missed 15 measured gaps of compounds of Tl, Pb or Bi by 0.4 eV on average, mostly too low, and eight refractive indices were 4% too high."}, "notes": ["Each transition is smeared by 0.1 eV, which limits how well an onset is placed.", "In our tests on five halides of Tl or Pb, HSE06's gap with the coupling was 0.4 to 1.0 eV narrower than the measured one.", "The remaining notes are on the crystal's structure and ground state.", "Without spin–orbit coupling, the gap in r²SCAN+rVV10 of a halide of Tl or Pb is typically about 10% too narrow.", "With spin–orbit coupling a gap in r²SCAN+rVV10 is usually too narrow, so it needn't be nearer the real one than the gap without."], "structure": {"cell": {"a": 6.971, "c": 13.069}, "sites": [["Na", "2c", "1/3", "2/3", 0.25], ["Tl", "2b", 0, 0, 0], ["Te", "2d", "2/3", "1/3", 0.25], ["Cl", "12i", 0.0235, 0.381, 0.6362]], "relaxed_in": "r²SCAN+rVV10", "starting_structure": "a calculated one from the Alexandria database"}, "values": {"refractive_index_at_long_wavelengths": 2.06, "electronic_permittivity": 4.23, "refractive_index_at_589_nm": 2.21, "refractive_index_at_589_nm_by_polarisation": {"across c": 2.2, "along c": 2.22}, "birefringence_at_long_wavelengths": 0.019, "birefringence_at_589_nm": 0.026, "abbe_number": null, "onset_of_direct_absorption_at_1_per_μm_eV": 2.68, "onset_above_band_gap_eV": 0.05, "onset_of_direct_absorption_at_10_per_μm_eV": 3.26, "direct_absorption_at_589_nm_per_μm": 0, "efficiency_of_an_ideal_solar_cell_0.5_μm_thick_by_direct_absorption_percent": 8.8}, "ground_state": {"method": "r²SCAN+rVV10", "program": "dft", "energy_above_hull_meV_per_atom": 37, "magnetic_order": "none"}, "notes_on_the_results": {"notes": ["Every transition is moved up by 0.44 eV, which without the coupling would make the least direct gap 3.09 eV, as in HSE06. The coupling narrows r²SCAN's least direct gap by 0.45 eV, to 2.19 eV, which the shift makes 2.63 eV. It narrows r²SCAN's band gap by 0.45 eV, and the same change turns the 3.09 eV in HSE06 into 2.63 eV.", "The polarisations' onsets lie close together: their spread, from where one reaches 1 per μm to where all do, is 0.04 eV.", "Up to 10 eV, the mean ε₂, smoothed by 0.1 eV, has peaks of 4.4 at 4.3 eV, 6.2 at 6.1 eV and 1.8 at 8.2 eV.", "The mean index rises by 0.1732 from 656 to 486 nm, for an Abbe number of 7.0, which doesn't count, since the crystal absorbs at or near those wavelengths.", "Sunlight (AM1.5G) offers 4.7 mA/cm² above the band gap of 2.63 eV, of which a film 500 nm thick on a mirror, with no reflection at its front, absorbs 4.1. With only the radiative loss of a perfect absorber with that gap, a film's efficiency would be 8.8%.", "Without the coupling, by the same functional and shift, absorption would reach 1 per μm at 3.09 eV, which is at its band gap of 3.09 eV; the spread between polarisations would be 0.08 eV; the index at 589 nm would be 2.17; the Abbe number would be 9.2; a film's efficiency would be 3.5%."]}, "run_times": {"this_property": ["r²SCAN single point, 2 runs (18 atoms): 18 s (32 k-points) and 27 s (75 k-points) on 4 vCPUs (Intel Xeon).", "r²SCAN single point with band energies (18 atoms, 32 k-points, bands at 24 k-points): 10 s on 16 vCPUs (Intel Xeon).", "r²SCAN single point with band energies, 2 runs (18 atoms, 32 k-points): 24 s (bands at 12 k-points) and 27 s (bands at 15 k-points) on 4 vCPUs (Intel Xeon).", "HSE06 single point with band energies (18 atoms, 32 k-points, bands at 1 k-point): 37 s on 16 vCPUs (Intel Xeon).", "r²SCAN+SOC single point with band energies (18 atoms, 32 k-points, with a search for the band edges over many further k-points): 21 s on 16 vCPUs (Intel Xeon).", "r²SCAN+SOC single point with independent-particle optics (18 atoms, 48 k-points, 1,296-point k-mesh for the optics, 352 bands): 14 min on 16 vCPUs (Intel Xeon).", "r²SCAN single point with independent-particle optics (18 atoms, 48 k-points, 1,296-point k-mesh for the optics, 176 bands): 62 s on 16 vCPUs (Intel Xeon).", "r²SCAN single point with independent-particle optics (18 atoms, 48 k-points, 176 bands, k·p interpolation between the k-points): 2.2 min on 4 vCPUs (Intel Xeon).", "Together these used 4.6 vCPU-hours."]}}